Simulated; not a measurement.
{"formula": "BaAuAs", "space_group": "P6_3/mmc", "property": "phonon-limited electrical resistivity", "method": {"name": "An attempt at harmonic phonons and their coupling to the electrons by linear response in r²SCAN, without spin–orbit coupling, and then at the Boltzmann equation, whose result our own script scales to the converged plasma energy", "program": "dft"}, "notes": ["Spin–orbit coupling is left out, which may matter with Au.", "The second relaxation and the linear response have no dispersion forces."], "caution": "Some of these results are doubtful; see the notes after them.", "structure": {"cell": {"a": 4.553, "c": 9.032}, "sites": [["Ba", "2a", 0, 0, 0], ["Au", "2c", "1/3", "2/3", 0.25], ["As", "2d", "1/3", "2/3", 0.75]], "relaxed_in": "r²SCAN+rVV10", "starting_structure": "a calculated one from the Materials Project"}, "values": {"resistivity_300K_microohm_cm": null}, "ground_state": {"method": "r²SCAN+rVV10", "program": "dft", "energy_above_hull_meV_per_atom": 0, "magnetic_order": "none"}, "notes_on_the_results": {"notes": ["No value is given. It is a semimetal or a poor metal, with a plasma energy of 1.2 eV in r²SCAN, whose few carriers depend too much on the functional and the mesh.", "The run's numbers follow all the same. They may be far off.", "The DFT code relaxed the crystal again in r²SCAN, where its volume is 2.0% larger. Linear response gave its harmonic phonons and their coupling to the electrons, on a mesh that stands for a supercell 14 Å wide. The electrons' smearing of 0.4 eV, with which the phonons were calculated, can hide a weak charge-density wave. For the sums over the Fermi surface, the phonons and their coupling were interpolated onto a much denser mesh.", "By the Boltzmann equation, phonons give a perfect crystal 44.3 μΩ cm at 300 K, as the inverse of its mean conductivity. It is 30.4 in the plane of a and b, and 524 along c.", "Carriers, in r²SCAN: a plasma energy of 1.17 eV, 0.03 states per eV per atom at the Fermi level, and a root mean square speed of 0.69 × 10⁶ m/s. The plasma energy is a root mean square over directions. It is 1.41 in the plane of a and b, and 0.362 along c.", "Scattering: λ = 0.05, and λ_tr = 0.05 with each collision counted by how much it turns the current. Half of λ_tr comes from phonons under 14.7 meV. The lifetime, by Drude's formula, is 81.2 fs.", "In μΩ cm, the resistivity is 1207 λ_tr over the square of the plasma energy in eV, times 0.98 for how fully 300 K excites the phonons, and times 0.98 for the rest: the current favours the states that scatter least, and the bands change within kT of the Fermi level. With only the temperature and the phonons' excitation changed, as in Ziman's formula, it rises by 0.349% per K at 300 K, and falls to 8.4 μΩ cm at 77 K, where that formula errs high. Half of the resistivity at 77 K comes from phonons under 14.1 meV.", "The mean free path, weighted by the current, is 54.8 nm. A square wire 8 nm wide along the best of three directions at right angles would have 142 μΩ cm, if its walls scatter every electron diffusely. That isn't converged, so it isn't among the values.", "By Drude's formula, the resistivity is scaled from the plasma energy on the Fermi surface's mesh to the converged one. The mean free path isn't scaled, and its change with the mesh isn't given. With an eighth of the points on the mesh for the Fermi surface, the resistivity comes out 23% lower, and changes by up to 23% along single directions, and the wire's differs by 69%. That is usually mostly the coarser mesh's own error, and no error bar. The density of states on the mesh for the Fermi surface is 13% below the converged one, so λ is probably about as much too low. The figure that is given for the states at the Fermi level is the converged one, and not the mesh's. The phonons' own mesh wasn't refined. At q = (0.5, 0, 0) and q = (0.5, 0, 0.5) in the reciprocal axes of the cell that is given, where a distortion would double the primitive cell, the phonons are merely interpolated, so an instability there could be missed."], "on_the_method": {"known_error": "In our tests it gave 0.35 to 1.6 times the measured resistivities of 37 compounds, and typically 0.85 times. Those runs had passed the checks that this one failed."}}, "run_times": {"this_property": ["r²SCAN single point, 2 runs (6 atoms): 5 s (75 k-points) and 14 s (726 k-points) on 4 vCPUs (AMD EPYC).", "r²SCAN relaxation, 2 runs (6 atoms): 15 s (256 k-points, 2 steps) and 16 s (196 k-points, 5 steps) on 4 vCPUs (AMD EPYC).", "r²SCAN DFPT electron–phonon coupling with its ground state, Boltzmann resistivity and Eliashberg equations (6 atoms, 144 k-points, 18-point q-mesh, 3,888-point fine k- and q-mesh): 26 min on 16 vCPUs (AMD EPYC).", "Together these used 7.1 vCPU-hours."]}}